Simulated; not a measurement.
{"formula": "Sc2Ru6BC", "space_group": "Fm-3m", "property": "Mössbauer parameters", "of": {"nucleus": "99Ru"}, "method": {"name": "r²SCAN", "program": "dft", "known_error": "In our tests its isomer shifts missed 11 measured ones by 0.06 mm/s on average, of a range of 1.9."}, "notes": ["The parameters are for atoms at rest. Velocities are for the γ ray of 89.4 keV. The coupling is eQVzz, for the excited level's tabulated quadrupole moment Q of +231 mb (Stone, IAEA, INDC(NDS)-0833, 2021).", "The isomer shift is against Ru metal, from the density at the nucleus by a straight line that is fitted to the measured shifts of 11 sites. Four of those are complex ions, which we calculated in salts of our own choice. We haven't compared this nucleus's calculated couplings with measured ones."], "values": {"sites": {"Ru": {"isomer_shift_mm_per_s": -0.23, "quadrupole_coupling_mm_per_s": -0.84, "Vzz_1e21_V_per_m2": -10.9, "asymmetry": 0, "Vzz_axis": "along ⟨100⟩ (along its bonds to B and C)"}}}, "structure": {"cell": {"a": 8.157}, "sites": [["Sc", "8c", 0.25, 0.25, 0.25], ["Ru", "24e", 0.253, 0, 0], ["B", "4a", 0, 0, 0], ["C", "4b", 0.5, 0.5, 0.5]], "relaxed_in": "r²SCAN", "starting_structure": "a calculated one from the Alexandria database"}, "ground_state": {"method": "r²SCAN", "program": "dft", "energy_above_hull_meV_per_atom": 80, "magnetic_order": "none"}, "notes_on_the_results": {"notes": ["By Löwdin's projections, Ru's d orbitals hold 7.28 electrons, and dxy + dx²−y² − (dxz + dyz)/2 − dz² is +0.32, with z along the axis of Vzz. These counts move charge from anions to cations, so they compare only between sites with like neighbours, and to about 0.03 electron. A positive imbalance makes Vzz more positive, but uneven p orbitals, which aren't counted, often outweigh it."]}, "run_times": {"this_property": ["r²SCAN single point with electric field gradients, 2 runs (10 atoms): 18 s (11×11×11 k-mesh) and 30 s (14×14×14 k-mesh) on 4 vCPUs (Intel Xeon).", "r²SCAN single point (10 atoms, 9×9×9 k-mesh): 18 s on 4 vCPUs (Intel Xeon).", "Together these used 4.4 vCPU-minutes."]}}